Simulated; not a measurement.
{"formula": "Nd2Ti2O5S2", "space_group": "I4/mmm", "property": "point defect", "of": {"defect": "Nd vacancy"}, "method": {"name": "DD-RSH-CAM supercell at one k-point, with the atoms held where r²SCAN left them after a search in PBEsol, and corrected for its size", "program": "VASP 6.6.1, with our DFT code for the band gap and the permittivities, and pydefect 0.10.1 for the correction"}, "notes": ["Charges from +1 to −3 were calculated, in a supercell of 99 atoms whose images lie 11.5 Å apart. There, at one mean-value k-point, away from Γ, VASP relaxed 28 defect structures with PBEsol, and then, with r²SCAN, the best at each charge that the defect held. A relaxation stops, often at its first step in the second functional, once it is predicted to gain under 4 meV more in the first or 8 meV in the second, and that gain is counted. One that runs out of steps may have up to 50 meV left. The size correction (after Kumagai and Oba) uses a static permittivity of 24 to 117 by axis.", "At a charge of −1 or above, the vacancy's holes can bond the anions around it in many ways. So further starting structures brought those anions together, or moved one towards the empty site. The most promising new structures, if any, were also relaxed in r²SCAN, and count where it finds them clearly lower. A still lower one isn't ruled out.", "Only the nearest neighbours are listed, so longer bonds may be left out.", "The remaining notes are on the crystal's structure and ground state.", "Nd is calculated as trivalent, with its 4f electrons held in the core, so their moment and levels are left out. Its PAW file is pslibrary's, regenerated with an added f projector that was set by agreement with VASP.", "The gap in r²SCAN is typically 20 to 30% too narrow, by our tests."], "caution": "Some of these results are doubtful; see the notes after them.", "structure": {"cell": {"a": 3.847, "c": 23.306}, "sites": [["Nd", "4e", 0, 0, 0.3349], ["Ti", "4e", 0, 0, 0.0769], ["O", "2a", 0, 0, 0], ["O", "8g", 0, 0.5, 0.0958], ["S", "4e", 0, 0, 0.2032]], "relaxed_in": "r²SCAN", "starting_structure": "a measured one from the Crystallography Open Database"}, "values": {"host_band_gap_eV": 2.75, "stable_charges": null, "transition_levels": [{"charges": "+1/-3", "above_valence_band_eV": null, "below_conduction_band_eV": null}]}, "ground_state": {"method": "r²SCAN", "program": "our DFT code", "energy_above_hull_meV_per_atom": 0, "magnetic_order_without_4f_moments": "none"}, "notes_on_the_results": {"notes": ["VASP then ran DD-RSH-CAM on four of the defect's structures and on the perfect cell, with the atoms held. Those are the states that were stable in r²SCAN or might become so, and the hybrid hasn't tested any other charge. The valence-band top is the perfect cell's highest level, moved by r²SCAN's step from its k-point to the true top, and the gap of 2.8 eV is DD-RSH-CAM's by our DFT code. The 4f electrons of Nd are held in the core, so any band edge, level or trapping that they would bring is left out. DD-RSH-CAM's share of exact exchange falls from 100% at short range to 16% at long range, which is the inverse of the crystal's electronic permittivity, and is half way between at 0.4 Å. Where a band edge is made of d levels whose shell isn't full, DD-RSH-CAM's gap can be far too wide: by 1 to 3 eV in the monoxides from MnO to NiO (Liu et al., 2020, J. Phys.: Condens. Matter 32, 015502). In our tests it is 0.7 eV too wide in TiO₂, whose shell is empty, and in LiCoO₂, whose cobalt has no moment, it is 6.5 eV where HSE06 gives 4.2.", "As the Fermi level rises through the gap, the defect's charge seems to go from +1 to −3. (+1/−3) isn't settled: at a charge of 0, its electron might trap itself in so polar a crystal, and no distortion that would trap it was calculated. Whatever that state's energy, the charges +1 and −1 cross 1.44 eV above the valence-band top and 1.31 eV below the conduction-band bottom, so the donor level is at least that deep. The charge of −3 may not be stable at all, since the state at a charge of 0 may lie lower.", "Counting from the valence-band top, the study from r²SCAN's energies, in HSE06's gap of 2.0 eV, has (+1/−3) unsettled at 0.85 eV.", "At a charge of −3, its 4 nearest O (at first 2.51 Å away) move about 0.2 Å outwards, and its 4 nearest S (at first 2.86 Å away) move about 0.05 Å inwards. At a charge of +1, one S atom nearby moves 2.2 Å towards the site, and then has 2 S at 2.08 Å.", "These further numbers aren't settled. By DD-RSH-CAM's own states, at +1, −1, −2 and −3, (+1/−3) lies 1.21 eV above the valence-band top."], "on_the_method": {"known_error": "This sort of defect wasn't checked systematically, but donors' levels deeper than 0.1 eV were 0.4 eV from measured ones on average, and anion vacancies' 0.2 eV."}}, "run_times": {"this_property": ["Our DFT code, r²SCAN DFPT permittivity and Born charges with their ground state (11 atoms, 128 k-points, 512-point k-mesh for the field's response in a reduced basis, 1,536-point k-mesh for the sum of the electric susceptibility): 3.6 min on 16 vCPUs (AMD EPYC).", "Our DFT code, RPA@r²SCAN dielectric matrix at one q-point with its ground state (11 atoms, 9 k-points, 719 empty bands, 150 eV screening cutoff): 14 s on 16 vCPUs (Intel Xeon).", "Our DFT code, DD-RSH-CAM single point (11 atoms, 147 k-points): 72 s on 16 vCPUs (Intel Xeon).", "Our DFT code, DD-RSH-CAM's screened stand-in single point with band energies (11 atoms, 147 k-points, bands at 2 k-points): 1.7 min on 16 vCPUs (Intel Xeon).", "Our DFT code, r²SCAN single point (11 atoms, 49 k-points): 8 s on 4 vCPUs (Intel Xeon).", "Our DFT code, HSE06 single point with band energies (11 atoms, 147 k-points, bands at 2 k-points): 2.1 min on 16 vCPUs (Intel Xeon).", "Our DFT code, r²SCAN single point with band energies (11 atoms, 144 k-points, bands at 4 k-points): 9 s on 4 vCPUs (Intel Xeon).", "Our DFT code, r²SCAN DFPT Γ-point phonons, permittivity and Born charges with their ground state (11 atoms, 128 k-points, 512-point k-mesh for the field's response in a reduced basis, 1,536-point k-mesh for the sum of the electric susceptibility): 11 min on 16 vCPUs (AMD EPYC).", "pydefect, finite-size charge corrections, 42 runs: 2 to 8 s each on 4 vCPUs, summing to 2.3 min.", "Its runs, timed or not, include those on the perfect crystal, and the semilocal search for the defect's structures."]}}